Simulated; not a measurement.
{"series": "dissociative adsorption, as the site changes (reaction: H₂Se(g) → SeH* + H*; crystal: Si; face: (001)-2×1; cover of the other sites: H)", "what_changes": "the site", "about": "These values are gathered from the members' own records, and the series may have further members that aren't given here. A pair of members is compared in the methods that have both. The methods disagree on it if two put it in opposite orders, each by more than any stated margin, and it's otherwise too close to tell if one is within that margin. Signs are counted likewise. A percentage is null where the mean size is within the margin. Agreement between methods doesn't show that they're right.", "quantities": [{"quantity": "the adsorption energy, in eV", "methods_and_checks": [{"for": ["at neighbouring atoms of two dimers in one row (bare Si and bare Si)"], "about": "Plane-wave PAW DFT on slabs in the DFT code, with no zero-point terms. A learned potential proposed the structures, r²SCAN+rVV10 converged them, and any other method is a single point on those. This sort of step missed our check against measurements. Against 3 measured activation energies of hydrides' and HCl's sticking on Si(001) and Ge(001), with zero-point terms added and the lowest of our mechanisms for each, r²SCAN+rVV10 was off by 0.33 eV on average (98% of their mean size), and too low in each. On the same structures the error was 0.26 eV (77%) in HSE06-D3(BJ), 0.21 eV (62%) in rev-vdW-DF2, 0.19 eV (57%) in RPBE. An apparent activation energy of sticking is only a rough measure of the saddle's energy from the gas. RPBE has no dispersion term, so can put a state that dispersion binds, as it does a large adsorbed molecule, far too high. The methods' agreement is therefore also counted without it."}, {"for": ["at the two atoms of one dimer (bare Si and bare Si)"], "about": "Plane-wave PAW DFT on slabs in the DFT code, with no zero-point terms. A learned potential proposed the structures, r²SCAN+rVV10 converged them, and any other method is a single point on those. This sort of step missed our check against measurements. Against 3 measured activation energies of hydrides' and HCl's sticking on Si(001) and Ge(001), with zero-point terms added and the lowest of our mechanisms for each, r²SCAN+rVV10 was off by 0.33 eV on average (98% of their mean size), and too low in each. On the same structures the error was 0.26 eV (77%) in HSE06-D3(BJ), 0.21 eV (62%) in rev-vdW-DF2, 0.19 eV (57%) in RPBE. An apparent activation energy of sticking is only a rough measure of the saddle's energy from the gas. RPBE has no dispersion term, so can put a state that dispersion binds, as it does a large adsorbed molecule, far too high. The methods' agreement is therefore also counted without it. A value “on a cluster” is a hybrid's on the slab, corrected to the named method on a cluster that is cut from it, and so isn't independent of that hybrid's."}], "members": [{"member": "at neighbouring atoms of two dimers in one row (bare Si and bare Si)", "r²SCAN+rVV10": -0.66, "HSE06-D3(BJ)": -0.81, "rev-vdW-DF2": -0.83, "RPBE": -0.38, "ωB97M-V": -0.9}, {"member": "at the two atoms of one dimer (bare Si and bare Si)", "r²SCAN+rVV10": -0.79, "CCSD(T) on a cluster": -0.74, "HSE06-D3(BJ)": -0.92, "rev-vdW-DF2": -0.75, "RPBE": -0.34, "ωB97M-V on a cluster": -0.85}], "agreement": {"margin": 0.03, "all methods but RPBE and CCSD(T) on a cluster and ωB97M-V on a cluster": {"on_each_member's_sign": {"agree": 2, "disagree": 0}, "on_each_pair's_order": {"agree": 0, "disagree": 1}}, "all methods": {"on_each_member's_sign": {"agree": 2, "disagree": 0}, "on_each_pair's_order": {"agree": 0, "disagree": 1}}, "HSE06-D3(BJ) against r²SCAN+rVV10": {"on_each_member's_sign": {"agree": 2, "disagree": 0}, "on_each_pair's_order": {"agree": 1, "disagree": 0}, "mean_difference": -0.14, "mean_absolute_difference_as_percent_of_the_mean_size": 19.3, "mean_absolute_difference_in_changes_between_members_as_percent_of_their_mean_size": 15.4}, "rev-vdW-DF2 against r²SCAN+rVV10": {"on_each_member's_sign": {"agree": 2, "disagree": 0}, "on_each_pair's_order": {"agree": 0, "disagree": 1}, "mean_difference": -0.065, "mean_absolute_difference_as_percent_of_the_mean_size": 14.5, "mean_absolute_difference_in_changes_between_members_as_percent_of_their_mean_size": 161.5}, "RPBE against r²SCAN+rVV10": {"on_each_member's_sign": {"agree": 2, "disagree": 0}, "on_each_pair's_order": {"agree": 0, "disagree": 1}, "mean_difference": 0.365, "mean_absolute_difference_as_percent_of_the_mean_size": 50.3, "mean_absolute_difference_in_changes_between_members_as_percent_of_their_mean_size": 130.8}}}, {"quantity": "the reaction energy, in eV", "methods_and_checks": [{"for": ["at neighbouring atoms of two dimers in one row (bare Si and bare Si)"], "about": "Plane-wave PAW DFT on slabs in the DFT code, with no zero-point terms. A learned potential proposed the structures, r²SCAN+rVV10 converged them, and any other method is a single point on those. This sort of step missed our check against measurements. Against 3 measured activation energies of hydrides' and HCl's sticking on Si(001) and Ge(001), with zero-point terms added and the lowest of our mechanisms for each, r²SCAN+rVV10 was off by 0.33 eV on average (98% of their mean size), and too low in each. On the same structures the error was 0.26 eV (77%) in HSE06-D3(BJ), 0.21 eV (62%) in rev-vdW-DF2, 0.19 eV (57%) in RPBE. An apparent activation energy of sticking is only a rough measure of the saddle's energy from the gas. RPBE has no dispersion term, so can put a state that dispersion binds, as it does a large adsorbed molecule, far too high. The methods' agreement is therefore also counted without it."}, {"for": ["at the two atoms of one dimer (bare Si and bare Si)"], "about": "Plane-wave PAW DFT on slabs in the DFT code, with no zero-point terms. A learned potential proposed the structures, r²SCAN+rVV10 converged them, and any other method is a single point on those. This sort of step missed our check against measurements. Against 3 measured activation energies of hydrides' and HCl's sticking on Si(001) and Ge(001), with zero-point terms added and the lowest of our mechanisms for each, r²SCAN+rVV10 was off by 0.33 eV on average (98% of their mean size), and too low in each. On the same structures the error was 0.26 eV (77%) in HSE06-D3(BJ), 0.21 eV (62%) in rev-vdW-DF2, 0.19 eV (57%) in RPBE. An apparent activation energy of sticking is only a rough measure of the saddle's energy from the gas. RPBE has no dispersion term, so can put a state that dispersion binds, as it does a large adsorbed molecule, far too high. The methods' agreement is therefore also counted without it. A value “on a cluster” is a hybrid's on the slab, corrected to the named method on a cluster that is cut from it, and so isn't independent of that hybrid's."}], "members": [{"member": "at neighbouring atoms of two dimers in one row (bare Si and bare Si)", "r²SCAN+rVV10": -2.97, "HSE06-D3(BJ)": -3.06, "rev-vdW-DF2": -2.92, "RPBE": -2.52, "ωB97M-V": -3.32}, {"member": "at the two atoms of one dimer (bare Si and bare Si)", "r²SCAN+rVV10": -2.89, "CCSD(T) on a cluster": -2.88, "HSE06-D3(BJ)": -2.94, "rev-vdW-DF2": -2.65, "RPBE": -2.27, "ωB97M-V on a cluster": -2.96}], "agreement": {"margin": 0.03, "all methods but RPBE and CCSD(T) on a cluster and ωB97M-V on a cluster": {"on_each_member's_sign": {"agree": 2, "disagree": 0}, "on_each_pair's_order": {"agree": 1, "disagree": 0}}, "all methods": {"on_each_member's_sign": {"agree": 2, "disagree": 0}, "on_each_pair's_order": {"agree": 1, "disagree": 0}}, "HSE06-D3(BJ) against r²SCAN+rVV10": {"on_each_member's_sign": {"agree": 2, "disagree": 0}, "on_each_pair's_order": {"agree": 1, "disagree": 0}, "mean_difference": -0.07, "mean_absolute_difference_as_percent_of_the_mean_size": 2.4, "mean_absolute_difference_in_changes_between_members_as_percent_of_their_mean_size": 50.0}, "rev-vdW-DF2 against r²SCAN+rVV10": {"on_each_member's_sign": {"agree": 2, "disagree": 0}, "on_each_pair's_order": {"agree": 1, "disagree": 0}, "mean_difference": 0.145, "mean_absolute_difference_as_percent_of_the_mean_size": 4.9, "mean_absolute_difference_in_changes_between_members_as_percent_of_their_mean_size": 237.5}, "RPBE against r²SCAN+rVV10": {"on_each_member's_sign": {"agree": 2, "disagree": 0}, "on_each_pair's_order": {"agree": 1, "disagree": 0}, "mean_difference": 0.535, "mean_absolute_difference_as_percent_of_the_mean_size": 18.3, "mean_absolute_difference_in_changes_between_members_as_percent_of_their_mean_size": 212.5}}}]}